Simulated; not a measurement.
{"formula": "La2Pd4CuSn3", "space_group": "P-4m2", "property": "orbital make-up of the electronic states", "method": {"name": "r²SCAN, with Löwdin's projections of the states", "program": "our DFT code", "known_error": "In our tests on 61 crystals, our DFT code and VASP agreed within 0.05 eV on a centre and 1 point on a share nine times in ten, but another choice of orbitals often changes a share by 10 to 60% of itself, and typically moves a centre by 0.1 eV, or by 0.3 for an early metal's d and 0.7 for a metal's p."}, "notes": ["Our DFT code projects the states on free atoms' orbitals, made orthogonal by Löwdin's method, and our own script averages over energy, so counts and shares are approximate.", "A shell's centre is the mean energy of the middle 80% of its filled states, over all its element's atoms, and its marks are the means around their 10% and 90% points. Its count includes its share of the bonds, so a formally empty shell has one too.", "Energies are from the Fermi level, and states are counted down to −12 eV, or −17 for La 5d, Sn 5s and Sn 5p. A shell may have gaps between its marks, so its centre is a mean and needn't be a level. Weight in a distant band can pull a mark far out, and the centre too.", "Densities of states are of both spins, and are converged to about 5%, except beside narrow peaks and in dips. Those at the Fermi level are averaged over about 0.1 eV, so beside a steep edge they take in its tail.", "The rest of the states lies in shells that aren't named, such as most elements' outer s, or in no orbital, as between the atoms. Most metals' empty p shells aren't projected on, so their neighbours' counts and shares take in part of that weight.", "The d shell of La is wide enough to take in part of the neighbours' states, so its weight in the filled states and at the Fermi level can be too high.", "The f shell of La is empty in the free atom, so its count is mixed in from other states, and its weight in the filled states and at the Fermi level depends much on the projection.", "These states are calculated without spin–orbit coupling, which would split Sn 5p."], "values": {"filled_shells": {"La 5d": {"electrons_per_atom": 2.0, "centre_eV": -2.15, "lower_mark_eV": -6.3, "upper_mark_eV": -0.2}, "La 4f": {"electrons_per_atom": 0.1, "centre_eV": -1.71, "lower_mark_eV": -4.4, "upper_mark_eV": -0.2}, "Pd 4d": {"electrons_per_atom": 9.3, "centre_eV": -3.25, "lower_mark_eV": -4.4, "upper_mark_eV": -1.8}, "Cu 3d": {"electrons_per_atom": 9.8, "centre_eV": -2.36, "lower_mark_eV": -3.6, "upper_mark_eV": -1.5}, "Sn 5s": {"electrons_per_atom": 1.4, "centre_eV": -7.71, "lower_mark_eV": -8.7, "upper_mark_eV": -2.7}, "Sn 5p": {"electrons_per_atom": 2.8, "centre_eV": -2.71, "lower_mark_eV": -4.8, "upper_mark_eV": -0.4}}, "states_at_the_fermi_level_per_eV_per_atom": 0.57, "mean_states_per_eV_per_atom_in_ranges_from_the_fermi_level": {"−1.5 to 0 eV": 0.63, "−0.3 to 0 eV": 0.6, "0 to 0.3 eV": 0.5, "0 to 1.5 eV": 0.48}, "shares_at_the_fermi_level_percent": {"Sn 5p": 33, "La 5d": 30, "Pd 4d": 19, "La 4f": 3, "Sn 5s": 2, "Cu 3d": 2, "the rest": 9}, "states_at_the_fermi_level_per_eV_per_atom_of_its_element": {"La 5d": 0.84, "La 4f": 0.096, "Pd 4d": 0.27, "Cu 3d": 0.14, "Sn 5s": 0.047, "Sn 5p": 0.63}}, "structure": {"cell": {"a": 4.574, "c": 10.419}, "sites": [["La", "2g", 0, 0.5, 0.2562], ["Pd", "1a", 0, 0, 0], ["Pd", "1b", 0.5, 0.5, 0], ["Pd", "2g", 0, 0.5, 0.6201], ["Cu", "1c", 0.5, 0.5, 0.5], ["Sn", "1d", 0, 0, 0.5], ["Sn", "2g", 0, 0.5, 0.8695]], "relaxed_in": "r²SCAN", "starting_structure": "a calculated one from the Alexandria database"}, "ground_state": {"method": "r²SCAN", "program": "our DFT code", "energy_above_hull_meV_per_atom": 36, "magnetic_order": "none"}, "notes_on_the_results": {"notes": ["Within 1.5 eV of the Fermi level the density of states, per eV and atom and averaged over about 0.1 eV, is highest (0.96) at −1.45 eV. Within 1.5 eV of the Fermi level it is lowest (0.39) at +0.60 eV."]}, "run_times": {"this_property": ["Our DFT code, r²SCAN single point with density of states (10 atoms, 256 k-points, 1,372-point k-mesh for the density of states): 40 s on 16 vCPUs (AMD EPYC)."]}}